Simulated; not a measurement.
{"subject": "A step of wet etching: the Ge–H bond of GeH₂(GeH₃)–H, attacked in water by H₂O₂ with NH₃, as an oxidant, with 3 further water molecules", "context": "The cluster is a free molecule that stands for one site of germanium, with no lattice to hold it. The etchant is met in the SC-1 clean. Clusters and etchants are crossed systematically, so this needn't be a workable etch, and one step's rate isn't a film's etch rate.", "cluster_smiles": "[GeH3][GeH2:1][H:2]", "etchant_smiles": "[OH:3][OH:4].N", "numbered_atoms": "1 is the centre, 2 leaves it, and 3 or an atom like it attacks, and parts from 4. Protons on N, O, S and halogens are free to move, so the names are of the starting forms.", "total_charge": 0, "method": {"search": "A learned potential (OrbMol-v2), with a correction for the solvent that we fitted to DFT, searched at random for the complexes, intermediates and saddles, with protons passing directly or by way of the other molecules. It kept only paths on which the named etchant breaks the named bond, though a water may bind the centre too, and which leave the cluster's other bonds whole. So an attack by another of the molecules, on another bond or on a capping group may be faster. Most of that search ran on a quicker network that we taught to copy the potential, which then refined the lowest. All structures are closed shells, so no path by way of radicals, or of the solid's own electrons and holes, was searched.", "structures_and_vibrations": "B3LYP-D4 in PySCF, in a C-PCM continuum of water with SMD's radii (but at least 2 Å for metals), then converged the lowest candidates, followed each saddle downhill to both its ends by relaxations in short steps, and gave the vibrations, by differences of its forces. Its basis is def2-SVP on H to F, and def2-TZVP on heavier atoms without the main groups' f functions, with diffuse functions on N, chalcogens and halogens. Every structure, vibration and energy here is from DFT or beyond. ", "energies": "Final energies are single points by PySCF, in the def2-TZVPD basis with density fitting, in SMD's continuum of water at 25 °C, with SMD18's radii for Br and I and at least 2 Å for each metal. Elements past Kr have def2's scalar-relativistic core potentials, and there is no other relativity, no spin–orbit coupling and no counterpoise correction. The second continuum is C-PCM, with 1.2 times the van der Waals radii (1.32 Å for H, and at least 2.4 Å for metals) and no surface tensions. The values in a vacuum are on the same structures. There most ions with two or more negative charges don't bind their last electrons, which only the basis holds in. CCSD(T) is a composite estimate of its basis limit in a vacuum, with ωB97M-V's solvation energy added: Hartree–Fock in quadruple zeta, MP2's correlation extrapolated from triple and quadruple zeta (both by PySCF), and Psi4's DLPNO-CCSD(T) less its local MP2 in triple zeta, with its normal cut-offs, but for a tight one on pairs and looser ones on triples. The bases are jun-cc-pV(n+d)Z for H, B to F and Al to Cl, cc-pwCVnZ for the d block, and aug-cc-pwCVnZ less its highest diffuse shell for the heavier p block, with core potentials from Cu on. The d block's outer cores and the heavier p block's d shells are correlated, and other cores are frozen. On 14 small reactions of ours, the local approximation was 0.014 eV (0.6% of their mean size) from canonical CCSD(T) on average, and at most 0.04 eV (3%), and bound every complex a little too weakly.", "charges_and_bond_orders": "Charges, Wiberg's bond orders (both in intrinsic atomic orbitals) and frontier levels are ωB97M-V's in SMD. Atoms are numbered by their lines in that point's own structure, and angles are in degrees.", "free_energies": "A free energy adds to each method's energy the zero-point and thermal terms of a rigid rotor and harmonic oscillator, with Grimme's free-rotor entropy for soft modes, at 1 mol/L. Each state is the lowest arrangement that was found for it, with no symmetry number or entropy of conformers, so values are for one bond. Changes of conformer and of hydrogen bonds, the moves of protons away from an intermediate's centre or within the reactants' and products' complexes, and a metal's uptake of water are all taken to be fast.", "barriers_and_rates": "The barrier is the largest rise in free energy along the path, from the separate reactants, their complex, or any intermediate that is reached before that rise's top. B3LYP-D4, with estimated thermal terms, judges which minima off the path are so reached. But where such a minimum seemed deep enough to raise the barrier, and its way in lay within about 30 kJ/mol of that top, ωB97M-V at 25 °C settles it for all methods. Every method's barrier is along the path that is lowest by ωB97M-V, which needn't be its own lowest. Rates are Eyring's, with no tunnelling or recrossing. The continuum is that of pure water at 25 °C at every temperature, which is a rough stand-in for a hot or concentrated bath, and its own entropy is counted in the energy. Bringing molecules together costs a gas's entropy here, so a barrier from the separate reactants probably grows too fast with temperature, by roughly 15 kJ/mol in 100 K, and these rates give no reliable activation energy."}, "known_errors": "These calculations missed their check against measurements, in every method. On 31 measured rates of molecules in water, ωB97M-V's barriers are 13 kJ/mol (17%) off on average, which is over a hundredfold in rate. It orders 49 of 53 clearly different pairs of molecules' rates rightly, but its differences are about as far off as the measured ones are large. Against 19 etch rates of Si, Ge and their compounds, each taken as one site's barrier, it's 27 kJ/mol (30%) off, and orders only 16 of 21 clear pairs rightly, so it doesn't predict selectivities. Its 22 activation energies are 30 kJ/mol (51%) too low on average. No molecule tested an oxidation, fluoride's attack on Si, or any bond of Si or Ge but Si–O, and nothing tested HfO₂, ZrO₂, a low-k film or any III–V compound but AlN. For bonds of Ge, ωB97M-V rightly makes SiGe slower than Si in TMAH, but with a barrier 40 kJ/mol (46%) too high. That of Ge in H₂O₂ is 57 (83%) too high, which wrongly makes it slower than Si there, though it really etches far faster. In our oxidations by peroxides, ωB97M-V is on average 14 kJ/mol (about 12% of the barrier) above CCSD(T) at 100 highest saddles whose O–O is over 1.7 Å, by up to 49, but on average level with it at 292 shorter ones. So a barrier with a long O–O is probably too high, and its choice between two mechanisms with unlike O–O lengths is unreliable. The products' complex is the lowest oxidised form that was found, which may lie further steps beyond the last saddle. In our own tests, three new searches in place of the one, with an earlier and less thorough way of following them up, moved 102 barriers by 4 kJ/mol (6%) on average, 13 of them by over 10, and by at most 26. Converging and vibrating the structures again in a triple-zeta basis on every atom moved 21 smaller cases' barriers by 1.2 kJ/mol (1.4%) on average, and by at most 4. The forces leave out the grid's response. Adding it, on a finer grid, moved 34 structures' free energies by 0.3 kJ/mol on average (0.4% of a typical barrier), and by at most 3.", "separate_reactants": {"about": "The zero of every level is the cluster alone at 1 mol/L, and the etchant together with its waters at 1 mol/L, each in the continuum. That leaves out the coming together of NH₃ and H₂O₂ from a dilute bath, whose free energy is +3 kJ/mol by ωB97M-V at 1 mol/L, from three waters round each.", "cluster": {"centre": "Ge2", "centre's_charge": 0.27, "centre's_neighbours": [{"atoms": "Ge2–H6", "group": "H, which leaves", "length_ang": 1.543, "bond_order": 0.97, "charge": -0.09}, {"atoms": "Ge2–Ge1", "group": "GeH₃", "length_ang": 2.433, "bond_order": 1.0, "charge": 0.27, "angle_from_the_leaving_atom": 111}, {"atoms": "Ge2–H7", "group": "H", "length_ang": 1.543, "bond_order": 0.97, "charge": -0.09, "angle_from_the_leaving_atom": 108}, {"atoms": "Ge2–H8", "group": "H", "length_ang": 1.543, "bond_order": 0.97, "charge": -0.09, "angle_from_the_leaving_atom": 108}], "highest_filled_eV": -9.832, "lowest_empty_eV": 1.434}, "etchant_with_its_waters": {"molecules": "H₂O₂ + NH₃ + 3 H₂O", "highest_filled_eV": -10.094}}, "mechanism": "oxidation in one step", "lowest_path_found": [{"point": "the reactants' complex", "molecules": "Ge₂H₆ + H₂O₂ + NH₃ + 3 H₂O", "free_energy_at_25_C_kJ_per_mol": {"ωB97M-V": 27.4, "PBE0-D3(BJ)": 25.7, "r²SCAN-D4": 27.9, "LC-ωPBE-D3(BJ)": 26.1, "ωB97M-V in C-PCM": 41.1}, "energy_without_thermal_terms_by_ωB97M-V_kJ_per_mol": -24.6, "centre": "Ge2", "centre's_charge": 0.27, "centre's_neighbours": [{"atoms": "Ge2–H3", "group": "H, which leaves", "length_ang": 1.54, "bond_order": 0.97, "charge": -0.09}, {"atoms": "Ge2–Ge1", "group": "GeH₃", "length_ang": 2.433, "bond_order": 1.0, "charge": 0.26, "angle_from_the_leaving_atom": 111}, {"atoms": "Ge2–H13", "group": "H", "length_ang": 1.544, "bond_order": 0.97, "charge": -0.09, "angle_from_the_leaving_atom": 108}, {"atoms": "Ge2–H14", "group": "H", "length_ang": 1.543, "bond_order": 0.96, "charge": -0.09, "angle_from_the_leaving_atom": 108}]}, {"point": "saddle 1", "what": "Between the two ends of its descents, Ge2–O5 forms, H3–O5 forms, Ge2–H3 breaks, O4–O5 breaks and H25 moves from O9 to O4.", "unstable_mode_per_cm": "771i", "that_mode_mostly_changes": ["H3–O5", "Ge2–H3", "O4–O5"], "free_energy_at_25_C_kJ_per_mol": {"ωB97M-V": 160.1, "PBE0-D3(BJ)": 131.4, "r²SCAN-D4": 96.2, "LC-ωPBE-D3(BJ)": 181.0, "ωB97M-V in C-PCM": 179.0}, "energy_without_thermal_terms_by_ωB97M-V_kJ_per_mol": 112.3, "centre": "Ge2", "centre's_charge": 0.31, "centre's_neighbours": [{"atoms": "Ge2–H3", "group": "H, which leaves", "length_ang": 1.656, "bond_order": 0.61, "charge": 0.06}, {"atoms": "Ge2–Ge1", "group": "GeH₃", "length_ang": 2.434, "bond_order": 0.99, "charge": 0.28, "angle_from_the_leaving_atom": 110}, {"atoms": "Ge2–O5", "group": "O(O)", "length_ang": 2.85, "bond_order": 0.16, "charge": -0.61, "hydrogen_bonds_accepted": 2, "angle_from_the_leaving_atom": 13}, {"atoms": "Ge2–H13", "group": "H", "length_ang": 1.545, "bond_order": 0.96, "charge": -0.08, "angle_from_the_leaving_atom": 105}, {"atoms": "Ge2–H14", "group": "H", "length_ang": 1.543, "bond_order": 0.96, "charge": -0.08, "angle_from_the_leaving_atom": 106}], "other_changing_bonds": [{"atoms": "H3–O5", "length_ang": 1.291, "bond_order": 0.34}, {"atoms": "O4–O5", "length_ang": 1.808, "bond_order": 0.59}]}, {"point": "the products' complex", "molecules": "Ge₂H₆O + NH₃ + 4 H₂O", "free_energy_at_25_C_kJ_per_mol": {"ωB97M-V": -330.5, "PBE0-D3(BJ)": -328.8, "r²SCAN-D4": -326.0, "LC-ωPBE-D3(BJ)": -331.2, "ωB97M-V in C-PCM": -319.3}, "energy_without_thermal_terms_by_ωB97M-V_kJ_per_mol": -391.9, "centre": "Ge2", "centre's_charge": 0.69, "centre's_neighbours": [{"atoms": "Ge2–H3", "group": "H(O), which leaves", "length_ang": 2.376, "bond_order": 0, "charge": 0.37}, {"atoms": "Ge2–Ge1", "group": "GeH₃", "length_ang": 2.439, "bond_order": 0.96, "charge": 0.24}, {"atoms": "Ge2–O4", "group": "OH", "length_ang": 1.832, "bond_order": 0.74, "charge": -0.86, "hydrogen_bonds_accepted": 1}, {"atoms": "Ge2–H13", "group": "H", "length_ang": 1.545, "bond_order": 0.93, "charge": -0.11}, {"atoms": "Ge2–H14", "group": "H", "length_ang": 1.54, "bond_order": 0.95, "charge": -0.09}]}], "barrier": {"at_25_C_kJ_per_mol": {"ωB97M-V": 160.1, "PBE0-D3(BJ)": 131.4, "r²SCAN-D4": 96.2, "LC-ωPBE-D3(BJ)": 181.0, "ωB97M-V in C-PCM": 179.0}, "range_over_the_methods_kJ_per_mol": 84.8, "that_range_as_percent_of_ωB97M-V's_barrier": 53, "by_ωB97M-V_it_runs": "from the separate reactants to saddle 1", "its_parts_by_ωB97M-V_kJ_per_mol": {"energy_in_a_vacuum": 155.1, "the_continuum": -42.8, "zero_point_energy": -3.7, "thermal_enthalpy": 0.7, "minus_T_times_entropy": 50.8}, "the_same_rise_by_the_structures'_B3LYP-D4_kJ_per_mol": 121.9}, "rates": [{"celsius": 25, "barrier_by_ωB97M-V_kJ_per_mol": 160.1, "log10_of_the_rate_per_second_with_1_mol_per_L_of_etchant_with_its_parts_together": {"ωB97M-V": -15.3, "PBE0-D3(BJ)": -10.2, "r²SCAN-D4": -4.1, "LC-ωPBE-D3(BJ)": -18.9, "ωB97M-V in C-PCM": -18.6}}, {"celsius": 80, "barrier_by_ωB97M-V_kJ_per_mol": 169.7, "log10_of_the_rate_per_second_with_1_mol_per_L_of_etchant_with_its_parts_together": {"ωB97M-V": -12.2, "PBE0-D3(BJ)": -8.0, "r²SCAN-D4": -2.8, "LC-ωPBE-D3(BJ)": -15.3, "ωB97M-V in C-PCM": -15.0}}], "net_reaction": {"about": "That bond's reaction with the neutral reagent, between separate molecules in the continuum with no explicit water, each at 1 mol/L but for water, which is pure. The path's own products may differ from these, as by taking up water. Against eight measured equilibria, ωB97M-V's net reactions are 28 kJ/mol (109%) too favourable for the four in which HF replaces a borate's OH, and 6 (47%) off on average for the rest.", "smiles": "OO + [GeH3][GeH3] >> O + [OH][GeH2][GeH3]", "free_energy_at_25_C_kJ_per_mol": {"ωB97M-V": -353.4, "PBE0-D3(BJ)": -348.7, "r²SCAN-D4": -349.3, "LC-ωPBE-D3(BJ)": -354.0, "CCSD(T)": -363.0, "ωB97M-V in C-PCM": -345.1}, "energy_without_thermal_terms_by_ωB97M-V_kJ_per_mol": -370.2}, "starts_in_the_search": 8906, "doubts": ["Some of these results are doubtful; see the notes after them."], "series": ["Ge–H, with H or GeH₃ on the centre, in which what changes is the number of GeH₃ groups on the centre", "Ge(GeH₃)–H, with H or OH on the centre, in which what changes is the number of OH groups on the centre", "Ge(GeH₃)–H, with H or F on the centre, in which what changes is the number of F groups on the centre", "GeH₂(GeH₃)–H with each etchant"], "structures_ang": {"the separate cluster": ["Ge -0.333 -0.964 0.664", "Ge 0.333 0.964 -0.664", "H 0.904 -1.778 1.098", "H -1.261 -1.890 -0.148", "H -1.086 -0.516 1.933", "H -0.903 1.782 -1.091", "H 1.267 1.886 0.146", "H 1.079 0.516 -1.937"], "the reactants' complex": ["Ge -0.227 -0.824 2.764", "Ge -1.994 -0.387 1.149", "H -2.059 -1.498 0.084", "O 1.794 1.334 -1.850", "O 1.976 0.622 -0.609", "N 0.979 2.350 1.133", "O -0.787 -1.894 -2.689", "O -0.769 0.831 -2.491", "O 1.178 -1.989 -0.812", "H 1.132 -1.026 2.067", "H -0.549 -2.096 3.576", "H -0.094 0.356 3.748", "H -3.361 -0.324 1.865", "H -1.773 0.962 0.434", "H 0.843 1.137 -2.089", "H 1.352 3.293 0.997", "H -0.037 2.412 1.029", "H 1.593 1.278 0.095", "H 1.161 2.097 2.107", "H -0.064 -2.013 -2.019", "H -0.415 -2.209 -3.526", "H -0.838 -0.152 -2.605", "H -1.311 1.026 -1.710", "H 1.439 -1.040 -0.705", "H 0.831 -2.246 0.056"], "saddle 1": ["Ge -2.351 -1.527 0.624", "Ge -0.921 -2.523 -1.074", "H 0.523 -1.716 -1.149", "O 2.418 0.712 -0.930", "O 1.204 -0.623 -1.045", "N 1.149 -0.439 1.612", "O -0.537 1.863 1.819", "O -0.647 1.078 -2.102", "O 0.884 2.778 -0.317", "H -2.612 -0.044 0.303", "H -1.672 -1.627 2.003", "H -3.701 -2.271 0.682", "H -0.549 -3.989 -0.760", "H -1.520 -2.440 -2.494", "H 2.646 0.727 -1.873", "H 1.176 -0.562 0.539", "H 2.091 -0.261 1.973", "H 0.530 0.371 1.830", "H 0.774 -1.282 2.055", "H -0.067 2.273 1.049", "H -1.384 1.556 1.460", "H 0.007 0.425 -1.734", "H -0.382 1.908 -1.670", "H 1.421 3.581 -0.246", "H 1.519 2.033 -0.557"], "the products' complex": ["Ge 1.891 -1.085 0.192", "Ge 0.013 -1.963 -1.092", "H -1.409 -0.088 -0.763", "O -1.524 -1.073 -0.645", "O -1.130 1.581 -0.957", "N 0.827 1.389 -2.895", "O -0.662 0.421 3.276", "O -2.170 -1.412 1.944", "O 0.248 2.199 1.400", "H 2.207 0.368 -0.211", "H 3.143 -1.949 -0.067", "H 1.567 -1.123 1.698", "H 0.200 -1.809 -2.618", "H -0.329 -3.424 -0.742", "H -1.214 -0.258 2.808", "H 0.815 0.433 -3.260", "H 0.760 2.014 -3.701", "H -0.418 1.558 -1.665", "H 1.754 1.531 -2.487", "H -1.973 -1.290 0.974", "H 0.085 -0.076 3.644", "H -3.121 -1.248 2.035", "H -0.658 1.832 -0.130", "H -0.055 1.547 2.081", "H 1.151 1.921 1.180"]}, "notes_on_the_results": {"doubts": ["The structures' own method gives a barrier 38 kJ/mol lower, so ωB97M-V's own saddle may lie elsewhere."]}, "run_times": ["search by a learned potential (OrbMol-v2) plus a model of solvation (25 atoms): 659 s on 32 vCPUs (AMD EPYC).", "convergence of saddles, with the descents to their ends, by B3LYP-D4 in C-PCM water, in PySCF (25 atoms): 615 s on 8 vCPUs (AMD EPYC).", "relaxation of the lowest candidates by B3LYP-D4 in C-PCM water, in PySCF, 2 runs (25 atoms): 553 to 642 s each on 8 vCPUs (AMD EPYC).", "vibrations by B3LYP-D4 in C-PCM water, in PySCF, 4 runs (17 to 25 atoms): 131 to 692 s each on 16 vCPUs (AMD EPYC, Intel Xeon).", "search by a learned potential (OrbMol-v2) plus a model of solvation, 4 runs (3 to 9 atoms): 10 to 60 s each on 4 vCPUs (AMD EPYC).", "relaxation of the lowest candidates by B3LYP-D4 in C-PCM water, in PySCF, 5 runs (3 to 17 atoms): 17 to 174 s each on 4 vCPUs (AMD EPYC).", "vibrations by B3LYP-D4 in C-PCM water, in PySCF, 4 runs (3 to 9 atoms): 7 to 104 s each on 4 vCPUs (AMD EPYC).", "search by a learned potential (OrbMol-v2) plus a model of solvation (17 atoms): 508 s on 16 vCPUs (AMD EPYC).", "def2-TZVPD single points in PySCF, in four functionals in SMD water, and in ωB97M-V also in C-PCM and a vacuum, 8 runs (3 to 25 atoms): 18 to 973 s each on 4 vCPUs (AMD EPYC)."]}